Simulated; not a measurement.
{"formula": "CuAlSeS", "space_group": "Cc", "property": "orbital make-up of the electronic states", "method": {"name": "r²SCAN, with Löwdin's projections of the states", "program": "our DFT code", "known_error": "In our tests on 61 crystals, our DFT code and VASP agreed within 0.05 eV on a centre and 1 point on a share nine times in ten, but another choice of orbitals often changes a share by 10 to 60% of itself, and typically moves a centre by 0.1 eV, or by 0.3 for an early metal's d and 0.7 for a metal's p."}, "notes": ["Our DFT code projects the states on free atoms' orbitals, made orthogonal by Löwdin's method, and our own script averages over energy, so counts and shares are approximate.", "A shell's centre is the mean energy of the middle 80% of its filled states, over all its element's atoms, and its marks are the means around their 10% and 90% points. Its count includes its share of the bonds, so a formally empty shell has one too.", "Energies are from the valence-band top, and states are counted down to −12 eV, or −17 for Al 3p, Se 4p and S 3p. A shell may have gaps between its marks, so its centre is a mean and needn't be a level. Weight in a distant band can pull a mark far out, and the centre too.", "The shares of the highest filled and the lowest empty state are means over any states that are degenerate with them. Those within 0.3 eV can differ, since a flatter band nearby can outweigh that state.", "These states are calculated without spin–orbit coupling, which would split Se 4p.", "The remaining notes are on the crystal's structure and ground state.", "r²SCAN puts Cu's and Ag's filled d levels too high, so such a compound's gap is typically 0.6 to 1.1 eV too narrow, and can close."], "caution": "Some of these results are doubtful; see the notes after them.", "values": {"filled_shells": {"Cu 3d": {"electrons_per_atom": 9.8, "centre_eV": -1.6, "lower_mark_eV": -3.6, "upper_mark_eV": -0.6}, "Al 3p": {"electrons_per_atom": 1.6, "centre_eV": null, "lower_mark_eV": null, "upper_mark_eV": -2.2}, "Se 4p": {"electrons_per_atom": 4.8, "centre_eV": -3.7, "lower_mark_eV": -6.0, "upper_mark_eV": -0.9}, "S 3p": {"electrons_per_atom": 4.8, "centre_eV": -4.44, "lower_mark_eV": -6.5, "upper_mark_eV": -1.6}}, "shares_within_0.3_eV_of_the_valence_band_top_percent": {"Cu 3d": 54, "Se 4p": 22, "S 3p": 19, "Al 3p": 2, "the rest": 4}, "shares_within_0.3_eV_of_the_conduction_band_bottom_percent": {"Al 3p": 5, "Se 4p": 5, "S 3p": 3, "Cu 3d": 1, "the rest": 86}, "shares_of_the_highest_filled_state_percent": {"Cu 3d": 52, "Se 4p": 23, "S 3p": 22, "the rest": 3}, "shares_of_the_lowest_empty_state_percent": {"Se 4p": 2, "Cu 3d": 1, "S 3p": 1, "the rest": 96}}, "structure": {"cell": {"a": 7.699, "b": 7.698, "c": 6.584, "beta": 125.29}, "sites": [["Cu", "4a", 0, 0.1403, 0], ["Al", "4a", 0.0209, 0.3812, 0.5003], ["Se", "4a", 0.1401, 0.1245, 0.7501], ["S", "4a", 0.1361, 0.3801, 0.2506]], "relaxed_in": "r²SCAN", "starting_structure": "a calculated one from the Open Quantum Materials Database"}, "ground_state": {"method": "r²SCAN", "program": "our DFT code", "energy_above_hull_meV_per_atom": 5, "magnetic_order": "none"}, "notes_on_the_results": {"notes": ["Part of Al 3p lies far down, among the s bands, which pull its lower mark down to −14.1 eV, and can pull its centre too, which comes out at −7.18 eV, so neither is given as a value.", "The rest of the states lies in shells that aren't named, such as most elements' outer s, or in no orbital, as between the atoms. At the conduction-band bottom it is so large that the named shells are a poor description. Most metals' empty p shells aren't projected on, so their neighbours' counts and shares take in part of that weight."]}, "run_times": {"this_property": ["Our DFT code, r²SCAN single point with density of states (8 atoms, 5×5×5 k-mesh, 1,584-point k-mesh for the density of states): 27 s on 16 vCPUs (AMD EPYC)."]}}